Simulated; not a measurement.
{"formula": "Ca3Mg2Cu7", "space_group": "R-3m", "property": "relaxed structure and formation energy", "method": {"name": "r²SCAN", "program": "dft", "known_error": "On alloys and other crystals with few anions or none in our tests, it missed measured formation enthalpies by 0.05 eV per atom and volumes by 1.5% on average. Its competing phases and elements may have used any of our builds. Put on one zero, their energies agreed within 0.13 meV per atom in nine of ten, but about one magnetic run in fifty ended in another state."}, "notes": ["A learned potential took the relaxation's first steps, and DFT finished it. No distortion of lower symmetry was looked for, except any that an order of spins or orbitals brings, so the crystal may be unstable against one.", "The hull is built from a list of measured and predicted phases of these elements, in the same method. Most of those were relaxed by a learned potential and then loosely by DFT, which in a few left the potential's cell as it was.", "In our tests the cohesive energies of 22 transition metals missed by 0.4 eV per atom on average, and a compound carries its elements' errors in proportion.", "The states at the Fermi level are averaged over about 0.1 eV.", "A label such as Ca1 counts that element's sites, in the structure's order.", "The formation energy is relative to fcc Ca, hcp Mg and fcc Cu.", "Our list of phases has no other structure of this formula, so none was compared."], "values": {"formation_energy_eV_per_atom": -0.063, "energy_above_hull_meV_per_atom": 57, "cohesive_energy_eV_per_atom": 3.14, "band_gap_eV": 0.0, "states_at_fermi_level_per_eV_per_atom": 0.51, "unenhanced_sommerfeld_coefficient_mJ_per_K2_per_mol_of_atoms": 1.21, "density_g_per_cm3": 4.84, "volume_Å3_per_atom": 17.55, "magnetic_order": "none", "dimensions_of_bonding": 3, "is_polar": false, "nearest_neighbours_Å": {"Cu–Cu": 2.54, "Mg–Cu": 2.65, "Ca–Cu": 3.02, "Ca–Mg": 3.1}, "neighbours": {"Ca1": "6 Mg at 3.10 Å, 12 Cu at 3.46 Å and 2 Ca at 3.55 Å", "Ca2": "12 Cu (6 at 3.02, 3 at 3.13 and 3 at 3.17 Å) and 4 Ca (3 at 3.38 and 1 at 3.55 Å)", "Mg": "6 Cu (3 at 2.65 and 3 at 2.69 Å), 3 Ca at 3.10 Å and 3 Mg at 3.10 Å", "Cu1": "6 Cu at 2.54 Å and 6 Ca at 3.17 Å [icosahedron]", "Cu2": "5 Cu (1 at 2.54, 2 at 2.63 and 2 at 2.74 Å), 2 Mg at 2.65 and 2.69 Å and 5 Ca (2 at 3.02, 1 at 3.13 and 2 at 3.46 Å) [icosahedron]"}, "lowest_mixture_of_other_formulas": [{"formula": "CaMg2Cu9", "space_group": "P6_3/mmc", "share_of_atoms": 0.556, "formation_energy_eV_per_atom": -0.123, "structure_is_from": "OQMD"}, {"formula": "CaCu", "space_group": "P2_1/m", "share_of_atoms": 0.333, "formation_energy_eV_per_atom": -0.108, "structure_is_from": "the Materials Project"}, {"formula": "CaMg2", "space_group": "P6_3/mmc", "share_of_atoms": 0.111, "formation_energy_eV_per_atom": -0.131, "structure_is_from": "the Materials Project"}], "energy_above_that_mixture_meV_per_atom": 57}, "structure": {"cell": {"a": 5.372, "c": 25.284}, "sites": [["Ca", "3a", 0, 0, 0], ["Ca", "6c", 0, 0, 0.1403], ["Mg", "6c", 0, 0, 0.3315], ["Cu", "3b", 0, 0, 0.5], ["Cu", "18h", 0.1635, 0.8365, 0.4193]], "relaxed_in": "r²SCAN", "before_relaxation": {"source": "a calculated one from the Alexandria database", "space_group": "R-3m", "cell": {"a": 5.52, "c": 24.791}, "sites": [["Ca", "3a", 0, 0, 0], ["Ca", "6c", 0, 0, 0.1408], ["Mg", "6c", 0, 0, 0.3316], ["Cu", "3b", 0, 0, 0.5], ["Cu", "18h", 0.1636, 0.8364, 0.4194]]}}, "notes_on_the_results": {"notes": ["No lower state came from starting with parallel spins."]}, "run_times": {"relaxation_and_ground_state": ["The learned potential PET-MAD, first guess at the structure, which DFT may not use (12 atoms): 12 s on 4 vCPUs (AMD EPYC).", "r²SCAN single point, 5 runs (12 atoms): from 11 s (196 k-points, light settings) to 23 s (500 k-points) on 4 vCPUs, summing to 83 s.", "r²SCAN relaxation, 2 runs (12 atoms): 11 s (196 k-points, 9 steps) and 13 s (500 k-points, 5 steps) on 16 vCPUs (AMD EPYC).", "r²SCAN single point with band energies (12 atoms, 242 k-points, bands at 150 k-points): 12 s on 16 vCPUs (AMD EPYC).", "Together these used 16 vCPU-minutes."]}}